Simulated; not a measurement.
{"formula": "SrCaF4", "space_group": "R-3m", "property": "point defect", "of": {"defect": "Ca on Sr's site"}, "method": {"name": "HSE06 supercell at one k-point, with the atoms held where r²SCAN left them after a search in PBEsol, and corrected for its size", "program": "VASP 6.6.1, with our DFT code for the band gap and the permittivities, and pydefect 0.10.1 for the correction"}, "notes": ["Charges from +2 to −2 were calculated, in a supercell of 66 atoms whose images lie 10.5 Å apart. There, at one mean-value k-point, away from Γ, VASP relaxed 15 defect structures with PBEsol, and then, with r²SCAN, the best at each charge that the defect held. A relaxation stops, often at its first step in the second functional, once it is predicted to gain under 4 meV more in the first or 8 meV in the second, and that gain is counted. One that runs out of steps may have up to 50 meV left. The size correction (after Kumagai and Oba) uses a static permittivity of 6.8 to 7.6 by axis.", "An electron that might trap itself beside it wasn't sought. Only the nearest neighbours are listed, so longer bonds may be left out.", "The remaining notes are on the crystal's structure and ground state.", "The gap of a halide in r²SCAN is typically 25 to 35% too narrow, by our tests."], "caution": "Some of these results are doubtful; see the notes after them.", "values": {"host_band_gap_eV": 9.04, "stable_charges": null, "transition_levels": [{"charges": "+1/0", "above_valence_band_eV": null, "below_conduction_band_eV": null}]}, "structure": {"cell": {"a": 3.979, "c": 19.408}, "sites": [["Sr", "3a", 0, 0, 0], ["Ca", "3b", 0, 0, 0.5], ["F", "6c", 0, 0, 0.1292], ["F", "6c", 0, 0, 0.3794]], "relaxed_in": "r²SCAN", "starting_structure": "a calculated one from the Alexandria database"}, "ground_state": {"method": "r²SCAN", "program": "our DFT code", "energy_above_hull_meV_per_atom": 15, "magnetic_order": "none"}, "notes_on_the_results": {"notes": ["VASP then ran HSE06 on two of the defect's structures and on the perfect cell, with the atoms held. Those are the states that were stable in r²SCAN or might become so, and the hybrid hasn't tested any other charge. The valence-band top is the perfect cell's highest level, moved by r²SCAN's step from its k-point to the true top, and the gap of 9.0 eV is HSE06's by our DFT code.", "The study in r²SCAN has these doubts. A hole traps itself beside it by 2.15 eV, and in the perfect crystal by 2.08 eV, so the defect hardly binds it, and the energy and levels at a charge of +1 aren't counted. The hybrid ran only on its structures, so a level beside a charge of +1 isn't settled here either.", "As the Fermi level rises through the gap, the defect's charge seems to go from +1 to 0. (+1/0) isn't settled, and came out 0.76 eV above the valence-band top and 8.28 eV below the conduction-band bottom. No negative state was found to be stable in the gap.", "Counting from the valence-band top, the study from r²SCAN's energies, in the same gap, has (+1/0) at 2.15 eV. That study's energy at a charge of +1 isn't plain r²SCAN's, whose self-interaction tends to spread a carrier. The trapped hole's energy is taken from its orbital, as calculated in the same structure without that carrier. Not all of that study's levels are settled.", "At a charge of 0, it has 8 F at 2.37 to 2.44 Å, where Sr had 8 F at 2.47 to 2.51 Å. At a charge of +1, with one unpaired electron and 97% of the atoms' spin on two F, it has 7 F at 2.31 to 2.39 Å, where Sr had 8 F at 2.47 to 2.51 Å (of which 1 F is now 2.83 Å away).", "With self-interaction taken out, the study in r²SCAN traps a hole 2.15 eV from the valence-band top, at a charge of +1. Methods can differ by half an eV or more on such a carrier, even on one structure.", "HSE06 often makes so wide a gap too narrow, by a few tenths of an eV or, in the widest, by over 2 eV, so levels may lie further from one edge or both than is given, and one just inside the true gap may be missed.", "Another form of this crystal is 1 meV per atom lower, so this one may be unstable to a distortion that this supercell can't hold."], "on_the_method": {"known_error": "This sort of defect wasn't checked systematically, but donors' levels deeper than 0.1 eV were 0.3 eV from measured ones on average, and anion vacancies' 0.5 eV."}}, "run_times": {"this_property": ["Our DFT code, r²SCAN single point (6 atoms, 108 k-points): 5 s on 4 vCPUs (Intel Xeon).", "Our DFT code, HSE06 single point with band energies (6 atoms, 64 k-points, bands at 1 k-point): 9 s on 16 vCPUs (AMD EPYC).", "Our DFT code, r²SCAN single point with band energies (6 atoms, 256 k-points, bands at 4 k-points): 8 s on 4 vCPUs (Intel Xeon).", "Our DFT code, r²SCAN DFPT Γ-point phonons, permittivity and Born charges with their ground state (6 atoms, 108 k-points, further k-points of its own for the field's response): 30 s on 4 vCPUs (Intel Xeon).", "pydefect, finite-size charge corrections, 18 runs: 2 to 3 s each on 4 vCPUs (AMD EPYC), summing to 53 s.", "Its runs, timed or not, include those on the perfect crystal, and the semilocal search for the defect's structures."]}}